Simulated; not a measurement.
{"formula": "Sr2MgBi2", "space_group": "Cmc2_1", "property": "spontaneous polarisation and its reversal", "method": {"name": "r²SCAN+rVV10, with a search for a non-polar structure from which the Berry phase could be followed, at 0 K", "program": "The DFT code, with our own scripts for that search", "known_error": "In our tests on eight crystals a second program repeated the reference's energy within about 4 meV per atom, but those references all had sound paths to their crystals, and lay less than 200 meV per atom above them."}, "notes": ["The reference was relaxed with its symmetry held, and is given with its own axes, origin and order of sites.", "Of four far references that were found, DFT was given only the two that a learned potential, PET-OMat, chose after relaxing each itself. No value here is the potential's.", "References were sought only in the crystal's primitive cell. An antipolar order that needs a larger cell wasn't tried, and could lie far lower, even below the crystal.", "The values leave out spin–orbit coupling.", "The remaining notes are on the crystal's structure and ground state.", "The ground state's two gaps alone don't show whether spin–orbit coupling has inverted the bands.", "Without spin–orbit coupling, the gap in r²SCAN+rVV10 of a compound of Pb, Bi or Po can be far wider than the real one, as it is in PbTe and Bi₂Te₃.", "With spin–orbit coupling a gap in r²SCAN+rVV10 is usually too narrow, unless the bands are inverted, so it needn't be nearer the real one than the gap without."], "caution": "Some of these results are doubtful; see the notes after them.", "structure": {"cell": {"a": 4.862, "b": 18.159, "c": 7.985}, "sites": [["Sr", "4a", 0, 0.0268, 0], ["Sr", "4a", 0, 0.2021, 0.3256], ["Mg", "4a", 0, 0.4047, 0.158], ["Bi", "4a", 0, 0.1725, 0.7499], ["Bi", "4a", 0, 0.4345, 0.7861]], "relaxed_in": "r²SCAN+rVV10", "starting_structure": "a calculated one from the Open Quantum Materials Database"}, "values": {"spontaneous_polarisation_μC_per_cm2": null, "switching_barrier_upper_bound_meV_per_atom": null, "polar_well_depth_upper_bound_meV_per_atom": 48.6, "ideal_switching_field_upper_bound_MV_per_cm": null, "reference_energy_above_the_crystal_meV_per_atom": 48.6, "reference_structure": {"space_group": "Cmcm", "cell": {"a": 5.011, "b": 18.291, "c": 7.444}, "sites": [["Sr", "4a", 0, 0, 0], ["Sr", "4c", 0, 0.1997, 0.25], ["Mg", "4c", 0, 0.4061, 0.25], ["Bi", "4c", 0, 0.5698, 0.25], ["Bi", "4c", 0, 0.8293, 0.25]]}}, "ground_state": {"method": "r²SCAN+rVV10", "program": "dft", "energy_above_hull_meV_per_atom": 0, "magnetic_order": "none"}, "notes_on_the_results": {"notes": ["No polarisation or barrier is given. The reference is a non-polar structure halfway to the reversed crystal, but it has no gap, or one under 0.15 eV, in r²SCAN+rVV10 (whose gaps are usually too narrow). Each atom is taken straight to a nearby place of its kind in the reversed copy, so routes on which a group turns far, and most on which layers slide, aren't tried.", "The search went on to far references, which take a large shear, or a shift of over 1.2 Å for some atom or 0.56 Å as a root mean square. Their paths' values are printed only for comparison, since a real crystal may well not switch by so long a route.", "A far one, in space group P2_1/c, lies 223 meV per atom above the crystal. Its unrelaxed path's barrier is 223 meV per atom, and it carries 10.6 μC/cm².", "A far one, in space group Pbam, lies 226 meV per atom above the crystal. It gives no polarisation, since it has no gap, or one under 0.15 eV, in r²SCAN+rVV10 (whose gaps are usually too narrow)."]}, "run_times": {"this_property": ["r²SCAN+rVV10 relaxation, 8 runs (10 atoms): from 7 s (54 k-points, 2 steps) to 30 s (270 k-points, 7 steps) on 16 vCPUs (AMD EPYC), summing to 2.3 min.", "r²SCAN+rVV10 single point (10 atoms, 320 k-points): 10 s on 16 vCPUs (AMD EPYC).", "The learned potential PET-OMat, screening of polarisation-switching paths (10 atoms, 4 paths): 19 s on 4 vCPUs (AMD EPYC).", "r²SCAN+rVV10 single point with band energies, 2 runs (10 atoms, 72 k-points): 12 s (bands at 34 k-points) and 13 s (bands at 138 k-points) on 16 vCPUs (AMD EPYC).", "r²SCAN+rVV10 single point with Berry-phase polarisation, 11 runs (10 atoms, 196 k-points): 12 to 18 s each on 16 vCPUs (AMD EPYC), summing to 2.8 min.", "Together these used 93 vCPU-minutes."]}}